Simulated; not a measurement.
{"formula": "Ba2YNi3O7", "space_group": "Pmmm", "property": "band gap", "method": {"name": "HSE06, without phonons or spin–orbit coupling", "program": "dft", "known_error": "In our tests HSE06 left no gap in two magnets that are measured to have one of about 1 eV or more."}, "notes": ["The calculation keeps the crystal's symmetry, so it could miss a gap that needs orbitals or charges to order, or atoms to pair.", "The remaining notes are on the crystal's structure and ground state.", "r²SCAN+U can choose the wrong magnetic order, or give one to a crystal that really has none."], "caution": "Some of these results are doubtful; see the notes after them.", "structure": {"cell": {"a": 3.858, "b": 3.955, "c": 11.316}, "sites": [["Ba", "2q", 0, 0, 0.3175], ["Y", "1a", 0, 0, 0], ["Ni", "1h", 0.5, 0.5, 0.5], ["Ni", "2t", 0.5, 0.5, 0.1575], ["O", "1d", 0.5, 0, 0.5], ["O", "2r", 0, 0.5, 0.1247], ["O", "2s", 0.5, 0, 0.1252], ["O", "2t", 0.5, 0.5, 0.3375]], "relaxed_in": "r²SCAN+U (U = 2.4 eV on Ni)", "starting_structure": "a calculated one from the Materials Project"}, "values": {"band_gap_eV": 0.0, "sizes_of_the_largest_moments_within_atomic_spheres_μB": {"Ni": 1.55, "O": 0.11}}, "ground_state": {"method": "r²SCAN+U", "program": "dft", "energy_above_hull_meV_per_atom": 56, "band_gap_eV": 0.0, "magnetic_order": "antiferromagnetic", "kind_of_order_is_decided_in_this_method": false}, "notes_on_the_results": {"notes": ["HSE06's state is the lower of two that were found with the d or f orbitals filled differently, by 28 meV per atom.", "The remaining notes are on the crystal's structure and ground state.", "The magnetic order is undecided, since the lowest states are too close to rank with confidence.", "The crystal comes out as a metal with its U, which suits insulators: a U favours moments, and an order of charges or orbitals that would open a gap can be missed."]}, "run_times": {"this_property": ["HSE06 single point with band energies (26 atoms, 50 k-points, bands at 6 k-points, spin-polarised): 2.2 min on 16 vCPUs (AMD EPYC).", "HSE06 single point with band energies (26 atoms, 50 k-points, bands at 6 k-points, spin-polarised): 2.4 min on 32 vCPUs (Intel Xeon).", "PBEsol+U single point, 2 runs (26 atoms, 12 k-points, spin-polarised): 16 to 17 s each on 4 vCPUs (Intel Xeon).", "PBEsol+U search for the lowest filling of the orbitals (26 atoms, 12 k-points, spin-polarised, light settings): 25 min on 4 vCPUs (Intel Xeon).", "Together these used 3.5 vCPU-hours."]}}